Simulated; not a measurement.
{"title": "Dissociative adsorption, on bare Cu(110): SiH₄ dissociates at its bond to H", "sort": "dissociative adsorption", "process": "Steps of this sort occur in chemical vapour and atomic layer deposition. These molecules and this surface are one of many combinations that were calculated for comparison, and need not be a working process.", "equation": "SiH₄ → SiH₃* + H*", "notation": "A star marks what is bound to the surface.", "surface": "bare Cu(110)", "molecules": ["SiH₄, silane"], "series": [{"series": "on several surfaces: SiH₄ dissociates at its bond to H", "what_changes": "the surface", "here": "bare Cu(110)"}], "method": {"slab": "The slab was cut from the bulk crystal, with 6 atomic layers. The lowest 2 are held at the bulk's places. The cell has r²SCAN+rVV10's own lattice constants. For this record DFT relaxed all but the 24 held atoms of the slab's 72 (Cu₇₂), in a periodic cell of 10.07 by 10.68 Å at 90° (1.08 nm²) that is 25 Å high.", "dft": "Plane-wave PAW DFT in our DFT code, with a cutoff of 510 eV (around which the plane waves fade out), a 4×4 mesh of k-points shifted from Γ by 0.5 and 0.5 of a step, Gaussian smearing of 0.2 eV and a dipole correction. Each gas is one molecule in a box, at the same cutoff. Structures were converged on r²SCAN+rVV10's own forces, to 0.03 eV/Å unless a doubt says otherwise, by our optimiser, in which a learned potential only chooses the next point. Each energy is then a single point with a search for lower electronic states, magnetic ones included. The values in rev-vdW-DF2 and RPBE are such single points on r²SCAN+rVV10's structures, and not those methods' own minima or saddles. RPBE has no dispersion term, so can put a state that dispersion binds, as it does a large adsorbed molecule, far too high.", "search": "Paths were searched with the potential PET-MAD (PET-MAD-S 1.6, learned from r²SCAN without spin), with D3(BJ) added. From 18 choices of reacting atoms it relaxed 224 poses with the bonds half made, tried to climb from 40 of them to saddles, and drove the bonds from 20 other starts, and found 24 paths, repeats included. The choices were of these sorts: over one Cu atom; with the molecule's Si brought to a Cu atom bonded to seven Cu, and its H to a Cu atom bonded to seven Cu; with the molecule's Si brought to a Cu atom bonded to seven Cu, and its H to a Cu atom bonded to eleven Cu; with the molecule's Si brought to a Cu atom bonded to eleven Cu, and its H to a Cu atom bonded to seven Cu; with the molecule's Si brought to a Cu atom bonded to eleven Cu, and its H to a Cu atom bonded to eleven Cu; with only the ligand brought to a Cu atom bonded to seven Cu. A second learned potential made 172 further searches for saddles and relaxed 200 poses of the adsorbed gas. 11 of the lowest paths were then tried in DFT. The record gives one that runs downhill from the gas if there is one, and otherwise the lowest, preferring those without side reactions. Each saddle has a negative curvature in DFT, and was followed down on both sides. A lower path, or another reaction altogether, may exist. Any barrier between the gas and the path's start wasn't searched for in DFT.", "zero_point_terms": "They are harmonic, from the vibrations of 6 atoms at and around the reacting bonds, with all the others held. Each is for r²SCAN+rVV10's own states, and needn't suit a method whose value is between others.", "warnings": "The optimiser's points go through the program's interface for dynamics, which can warn of a trajectory's energy whenever the search jumps to an unrelated structure. A real change of electronic state at a given structure shows against its single point, and is then listed as a doubt."}, "known_errors": ["This sort of step missed our check against measurements. Against 10 barriers from the gas to the dissociation of H₂, CH₄ and NH₃ on elemental metals, derived from experiments, r²SCAN+rVV10 was off by 0.34 eV on average (55% of their mean size), and too low in 9. Of 24 differences over 0.3 eV between those cases, r²SCAN+rVV10 had the right sign in 24, and was off by 0.26 eV (35%) on average. Most of the references are for a rigid face, where ours relaxes. That of H₂ on Ru is on the way in from the gas, where ours is a later saddle. No precursor was checked.", "In 97 random steps of this kind, searched with one potential, a second search with twice the tries found a path more than 0.1 eV lower, or one with no barrier, in 16, where barriers averaged 0.9 eV. Three slower ones hadn't ended, and neither search can find a mechanism that wasn't among its routes.", "On our structures, mostly of non-metals, VASP's single points repeated 133 of r²SCAN+rVV10's barriers to 0.008 eV on average (1% of their mean size), and 159 reaction energies to 0.012 eV (1%). A finer k-mesh moved such values by under 0.01 eV on average (under 1%), and by 0.17 eV at most.", "Energies are electronic ones, extrapolated to no smearing, with no zero-point, thermal or entropy terms and no spin–orbit coupling. They hold for this slab and coverage, and the slab's size wasn't varied for this case."], "doubts": ["Some of these results are doubtful; see the notes after them."], "reacting_bonds": {"site_and_mechanism": "with only the ligand brought to a Cu atom bonded to seven Cu", "bonds_to_break": ["Si73–H74"], "pairs_that_the_search_drew_together": ["H74–Cu67"]}, "outcome": "One saddle was found on the path.", "values": [{"quantity": "barrier", "definition": "The energy of the saddle less that of the path's start.", "eV": {"r²SCAN+rVV10": 0.02, "rev-vdW-DF2": 0.02, "RPBE": 0.03}, "agreement": "The slab's 2 methods with dispersion span 0.00 eV.", "zero_point_term_to_add_eV": {"r²SCAN+rVV10": -0.04}}, {"quantity": "saddle's energy from the gas", "definition": "The energy of the saddle less that of the reactants apart. It's negative where the saddle lies below the gas's level.", "eV": {"r²SCAN+rVV10": -0.98, "rev-vdW-DF2": -0.57, "RPBE": 0.04}, "agreement": "The slab's 2 methods with dispersion agree on the sign, and span 0.41 eV, or 42% of r²SCAN+rVV10's value. RPBE, without dispersion, has the opposite sign to r²SCAN+rVV10.", "zero_point_term_to_add_eV": {"r²SCAN+rVV10": -0.04}}, {"quantity": "reverse barrier", "definition": "The energy of the saddle less that of the path's end.", "eV": {"r²SCAN+rVV10": 0.19, "rev-vdW-DF2": 0.19, "RPBE": 0.2}, "agreement": "The slab's 2 methods with dispersion span 0.00 eV, or 0% of r²SCAN+rVV10's value.", "zero_point_term_to_add_eV": {"r²SCAN+rVV10": -0.03}}, {"quantity": "adsorption energy", "definition": "The energy of the path's start less that of the reactants apart. It's negative where the gas binds, before it reacts. Only places near the reacting sites were searched.", "eV": {"r²SCAN+rVV10": -1.0, "rev-vdW-DF2": -0.59, "RPBE": 0.01}, "agreement": "The slab's 2 methods with dispersion agree on the sign, and span 0.41 eV, or 41% of r²SCAN+rVV10's value.", "zero_point_term_to_add_eV": {"r²SCAN+rVV10": 0.0}}, {"quantity": "reaction energy", "definition": "The energy of the path's end less that of the reactants apart. It's negative where the step releases energy. The product is the minimum in which this path ends, and may not be the lowest.", "eV": {"r²SCAN+rVV10": -1.18, "rev-vdW-DF2": -0.76, "RPBE": -0.17}, "agreement": "The slab's 2 methods with dispersion agree on the sign, and span 0.42 eV, or 36% of r²SCAN+rVV10's value. RPBE, without dispersion, has the same sign as r²SCAN+rVV10.", "zero_point_term_to_add_eV": {"r²SCAN+rVV10": -0.02}}, {"quantity": "reaction energy to the lowest product found", "definition": "The same equation's energy, to the lowest product of a separate search over sites and conformers, which a learned potential proposed and DFT relaxed. No path to that product was calculated. This case's series take this value. Its route or site, before it relaxed: over one Cu atom. In it Si73 is bonded to H77, H76, H75, Cu71, Cu70, Cu59, Cu67 and Cu68; H74 is bonded to Cu67 and Cu64.", "eV": {"r²SCAN+rVV10": -1.68, "rev-vdW-DF2": -1.1, "RPBE": -0.4}, "agreement": "The slab's 2 methods with dispersion agree on the sign, and span 0.58 eV, or 35% of r²SCAN+rVV10's value. RPBE, without dispersion, has the same sign as r²SCAN+rVV10."}], "rate_constants": {"about": "log₁₀ of rates in s⁻¹ over one saddle at one site, by harmonic transition-state theory. Each takes its method's energies, and r²SCAN+rVV10's quantum vibrations of the atoms that the zero-point terms cover, with those under 50 cm⁻¹ raised to that. The spread is that of the methods with dispersion. It isn't the whole error, since tunnelling, other paths, anharmonic motion and the other atoms' entropy are left out. None is given where a barrier is too low for the theory, or from a molecule that the method binds by under 3kT. They haven't been checked against measurements, and aren't rates of growth or etching.", "tables": [{"of": "Backwards from the path's end over the saddle.", "rates": [{"celsius": 100, "log10_per_second": {"r²SCAN+rVV10": 10.3, "rev-vdW-DF2": 10.3, "RPBE": 10.1}, "spread_in_decades": 0.0}, {"celsius": 200, "log10_per_second": {"r²SCAN+rVV10": 10.8, "rev-vdW-DF2": 10.8, "RPBE": 10.7}, "spread_in_decades": 0.0}, {"celsius": 300, "log10_per_second": {"r²SCAN+rVV10": 11.1, "rev-vdW-DF2": 11.1, "RPBE": 11.1}, "spread_in_decades": 0.0}, {"celsius": 400, "log10_per_second": {"r²SCAN+rVV10": 11.4, "rev-vdW-DF2": 11.4, "RPBE": 11.3}, "spread_in_decades": 0.0}]}]}, "notes": ["In the potential, 7 of the 24 paths that were found reached the product with no saddle."], "states": {"about": "All of these are r²SCAN+rVV10's, unless a key names another method. An atom's number is its place in the cell, and a bonded neighbour is any atom within about 1.3 times the sum of the covalent radii, which at a saddle can be a mere contact. Energies count from the surface before the step, with any arriving gas far away. An imaginary wavenumber is from DFT's curvature along a direction that the optimiser's model gave, so its size is a lower limit. Stiff vibrations are the harmonic ones above 1300 cm⁻¹, of the atoms around the reacting bonds alone. Where a molecule has no bound empty level, its LUMO is a state of its box. A d band's centre is taken from 10 eV below the Fermi level to 5 eV above. The dipole is the whole cell's, and is positive where its positive end is on top.", "in_order": [{"state": "the surface before the step", "is": "a minimum", "bonded_neighbours_Å": {"Cu67": "Cu47 2.45, Cu59 2.46, Cu58 2.46, Cu56 2.46, Cu55 2.46, Cu70 2.52, Cu64 2.52"}, "bader_charges_e": {"Cu67": 0.0}, "work_function_eV": 4.54, "d_band_centres_from_the_fermi_level_eV": {"Cu67": -2.46}, "dipole_e_Å": -0.02}, {"state": "the arriving gas", "is": "a molecule of SiH₄", "lengths_Å": {"Si73–H74": 1.48}, "stiff_vibrations_per_cm": [2237, 2242, 2242, 2244], "bonded_neighbours_Å": {"Si73": "H74 1.48, H76 1.48, H75 1.48, H77 1.48", "H74": "Si73 1.48"}, "bader_charges_e": {"Si73": 2.77, "H74": -0.69}, "homo_lumo_gap_eV": {"r²SCAN+rVV10": 8.81}}, {"state": "the path's start", "is": "a minimum", "energy_eV": -1.0, "lengths_Å": {"Si73–H74": 1.7, "H74–Cu67": 1.59}, "stiff_vibrations_per_cm": [1509, 1526, 2202, 2212], "bonded_neighbours_Å": {"Cu67": "H74 1.59, Si73 2.33, Cu47 2.47, Cu64 2.50, Cu55 2.50, Cu56 2.50, Cu58 2.51, Cu59 2.51, Cu70 2.56", "Si73": "H75 1.48, H76 1.48, H77 1.70, H74 1.70, Cu67 2.33, Cu70 2.33", "H74": "Cu67 1.59, Si73 1.70"}, "bader_charges_e": {"Cu67": 0.03, "Si73": 2.3, "H74": -0.51, "sum over the atoms from the gas": -0.09}, "work_function_eV": 4.44, "dipole_e_Å": 0.0, "other_bonds_since_the_reactants": "Cu67–Si73, Cu70–Si73 and Cu70–H77 formed"}, {"state": "the saddle", "is": "a saddle", "energy_eV": -0.98, "lengths_Å": {"Si73–H74": 1.92, "H74–Cu67": 1.56}, "imaginary_wavenumber_per_cm": 462, "stiff_vibrations_per_cm": [1423, 1630, 2199, 2208], "bonded_neighbours_Å": {"Cu67": "H74 1.56, Si73 2.27, Cu47 2.45, Cu64 2.45, Cu55 2.49, Cu56 2.49, Cu58 2.50, Cu59 2.50, Cu70 2.56", "Si73": "H76 1.48, H75 1.48, H77 1.66, Cu67 2.27, Cu70 2.34", "H74": "Cu67 1.56"}, "bader_charges_e": {"Cu67": -0.03, "Si73": 2.14, "H74": -0.32, "sum over the atoms from the gas": -0.1}, "work_function_eV": 4.47, "dipole_e_Å": -0.02, "other_bonds_since_the_reactants": "Cu67–Si73, Cu70–Si73 and Cu70–H77 formed"}, {"state": "the path's end", "is": "a minimum", "energy_eV": -1.18, "lengths_Å": {"Si73–H74": 2.74, "H74–Cu67": 1.62}, "stiff_vibrations_per_cm": [1312, 1557, 2184, 2195], "bonded_neighbours_Å": {"Cu67": "H74 1.62, Si73 2.30, Cu64 2.48, Cu58 2.53, Cu59 2.53, Cu55 2.54, Cu56 2.54, Cu47 2.56, Cu70 2.57", "Si73": "H76 1.49, H75 1.49, H77 1.61, Cu67 2.30, Cu70 2.31", "H74": "Cu67 1.62, Cu64 1.64"}, "bader_charges_e": {"Cu67": 0.02, "Si73": 1.98, "H74": -0.27, "sum over the atoms from the gas": -0.26}, "work_function_eV": 4.59, "dipole_e_Å": -0.09, "other_bonds_since_the_reactants": "Cu64–H74, Cu67–Si73, Cu70–Si73 and Cu70–H77 formed"}]}, "structures": {"about": "Positions in Å of the reacting groups and the atoms that hold them, with the vacuum along +z. The slab is periodic in its plane, so two bonded atoms may be printed a cell apart. The minima and saddles are r²SCAN+rVV10's.", "the path's start": "Cu47 2.52 0.00 9.80; Cu55 1.25 -1.79 11.05; Cu56 1.25 1.79 11.05; Cu58 3.78 -1.78 11.05; Cu59 3.78 1.78 11.05; Cu64 0.00 0.00 12.22; Cu67 2.50 0.00 12.27; Cu70 5.06 0.00 12.27; Si73 3.78 0.01 14.22; H74 2.12 0.01 13.82; H75 3.78 -1.20 15.07; H76 3.77 1.23 15.06; H77 5.43 0.01 13.82", "the saddle": "Cu47 2.51 0.00 9.77; Cu55 1.24 -1.80 11.04; Cu56 1.24 1.80 11.04; Cu58 3.78 -1.78 11.05; Cu59 3.78 1.78 11.05; Cu64 0.02 0.00 12.26; Cu67 2.48 0.00 12.22; Cu70 5.04 0.00 12.30; Si73 3.64 0.00 14.18; H74 1.80 0.00 13.62; H75 3.53 -1.21 15.03; H76 3.53 1.22 15.02; H77 5.28 0.00 13.92", "the path's end": "Cu47 2.51 0.00 9.79; Cu55 1.26 -1.79 11.05; Cu56 1.26 1.79 11.05; Cu58 3.77 -1.77 11.07; Cu59 3.77 1.77 11.07; Cu64 0.01 0.00 12.25; Cu67 2.49 0.00 12.35; Cu70 5.06 0.00 12.29; Si73 3.82 0.00 14.23; H74 1.22 0.00 13.36; H75 3.67 -1.21 15.09; H76 3.68 1.21 15.09; H77 5.41 0.00 13.95"}, "notes_on_the_results": {"doubts": ["One of the potential's lowest adsorbed complexes reacted as DFT relaxed it, by this step or another, so there may be a way with no barrier, or a deeper well before the saddle."]}, "run_times": ["search for the step's paths with the learned potential PET-MAD and D3(BJ) (77 atoms): 1,069 s on 16 vCPUs (Intel Xeon).", "first guesses at the step's saddles with the learned potential PET-MAD and D3(BJ) (77 atoms): 301 s on 16 vCPUs (AMD EPYC).", "searches for saddles and their ends with a learned potential, and not DFT, 3 runs (77 atoms): 10 to 72 s each on one shared H100.", "turning groups about their bonds, with no energies: 2 s on 4 vCPUs (AMD EPYC).", "relaxations with a learned potential, and not DFT, 2 runs (77 atoms): 29 to 38 s each on one shared H100.", "checks of the proposed structures with the learned potential PET-MAD and D3(BJ), 2 runs (77 atoms): 14 to 76 s each on 8 vCPUs (AMD EPYC).", "r²SCAN+rVV10 relaxation in our DFT code, with the learned potential PET-MAD choosing the steps, 9 runs (72 to 77 atoms): 145 to 987 s each on 16 vCPUs (AMD EPYC, Intel Xeon).", "r²SCAN+rVV10 single point in our DFT code, with a search for lower electronic states, 12 runs (72 to 77 atoms): 585 to 2,277 s each on 16 vCPUs (AMD EPYC, Intel Xeon, Intel Xeon 6975P-C).", "r²SCAN+rVV10 relaxation of a molecule in our DFT code, with the learned potential PET-MAD choosing the steps (5 atoms): 16 s on 8 vCPUs (AMD EPYC).", "r²SCAN+rVV10 single point of a molecule in our DFT code, with a search for lower electronic states (5 atoms): 19 s on 8 vCPUs (AMD EPYC).", "r²SCAN+rVV10 search for saddles and their ends in our DFT code, with the learned potential PET-MAD choosing the steps (77 atoms): 7,817 s on 16 vCPUs (Intel Xeon).", "search for the lowest product with the learned potential PET-MAD and D3(BJ) (77 atoms): 504 s on 16 vCPUs (AMD EPYC).", "rev-vdW-DF2 single point in our DFT code, with a search for lower electronic states, 2 runs (72 to 77 atoms): 458 to 743 s each on 16 vCPUs (AMD EPYC 9755, Intel Xeon).", "RPBE single point in our DFT code, with a search for lower electronic states, 2 runs (72 to 77 atoms): 594 to 671 s each on 16 vCPUs (Intel Xeon).", "rev-vdW-DF2 single point of a molecule in our DFT code, with a search for lower electronic states (5 atoms): 16 s on 8 vCPUs (AMD EPYC).", "RPBE single point of a molecule in our DFT code, with a search for lower electronic states (5 atoms): 9 s on 8 vCPUs (AMD EPYC).", "rev-vdW-DF2 single points on 3 structures in our DFT code, with a search for lower electronic states (77 atoms): 1,501 s on 16 vCPUs (Intel Xeon).", "RPBE single points on 3 structures in our DFT code, with a search for lower electronic states (77 atoms): 1,528 s on 16 vCPUs (Intel Xeon).", "r²SCAN+rVV10 force constants by finite differences in our DFT code, 4 runs (72 to 77 atoms): 278 to 4,722 s each on 16 vCPUs (AMD EPYC, Intel Xeon).", "r²SCAN+rVV10 force constants by finite differences in our DFT code (5 atoms): 67 s on 8 vCPUs (AMD EPYC)."]}